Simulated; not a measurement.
{"formula": "MgAlON", "space_group": "Pca2_1", "property": "Raman spectrum", "method": {"name": "harmonic modes at Γ, from force constants, Born charges and Raman tensors by perturbation theory in r²SCAN, with Placzek's formula for a powder's areas at 532 nm and 300 K, off resonance", "program": "The DFT code, with our own scripts for the modes, their symmetries and their areas", "known_error": "In our tests on 40 insulators, half of 110 measured Raman lines were met within 1.4%, and nine in ten within 7%; the line of largest area was the one that is measured strongest in 8 of 10 crystals (whose spectra we took from memory), and no efficiency was set against a measured one."}, "notes": ["Strongest means of largest area. Widths aren't calculated, and a narrow line may stand taller.", "Only a few kinds of bond are examined in naming a mode's motion, so it may also stretch others.", "The remaining notes are on the crystal's structure and ground state.", "The gap in r²SCAN is typically 20 to 30% too narrow, by our tests."], "caution": "Some of these results are doubtful; see the notes after them.", "values": {"lines_allowed_by_symmetry": 45, "strongest_line_cm-1": 367, "strongest_line_percent_of_area": 14, "strongest_line_efficiency_1e-9_per_cm_per_sr": 14, "total_efficiency_1e-9_per_cm_per_sr": 100, "lines": [{"frequency_cm-1": 181, "symmetry": "B1", "area_percent_of_strongest": "<1", "kinetic_energy_and_motion": "Mg 43%, Al 22%, O 21%"}, {"frequency_cm-1": 204, "symmetry": "A2", "area_percent_of_strongest": "<1", "kinetic_energy_and_motion": "Mg 45%, Al 22%, O 17%"}, {"frequency_cm-1": 210, "symmetry": "A1", "area_percent_of_strongest": 3, "kinetic_energy_and_motion": "Mg 43%, Al 24%, O 22%"}, {"frequency_cm-1": 253, "symmetry": "B2", "area_percent_of_strongest": "<1", "kinetic_energy_and_motion": "Mg 61%, O 18%, Al 16%"}, {"frequency_cm-1": 258, "symmetry": "A1", "area_percent_of_strongest": 10, "kinetic_energy_and_motion": "Mg 46%, Al 32%"}, {"frequency_cm-1": 270, "symmetry": "A2", "area_percent_of_strongest": "<1", "kinetic_energy_and_motion": "Mg 57%, Al 19%, O 18%"}, {"frequency_cm-1": 272, "symmetry": "A2", "area_percent_of_strongest": 3, "kinetic_energy_and_motion": "Mg 47%, O 23%, Al 23%"}, {"frequency_cm-1": 280, "symmetry": "B1", "area_percent_of_strongest": 13, "kinetic_energy_and_motion": "Al 39%, Mg 36%, N 17%"}, {"frequency_cm-1": 299, "symmetry": "A1", "area_percent_of_strongest": 14, "kinetic_energy_and_motion": "Mg 58%, Al 17%, N 15%"}, {"frequency_cm-1": 347, "symmetry": "B2", "area_percent_of_strongest": 1, "kinetic_energy_and_motion": "Mg 63%"}, {"frequency_cm-1": 363, "symmetry": "B1", "area_percent_of_strongest": 2, "kinetic_energy_and_motion": "Mg 75%, Al 17%"}, {"frequency_cm-1": 367, "symmetry": "A1", "area_percent_of_strongest": 100, "kinetic_energy_and_motion": "Al 45%, Mg 34%"}, {"frequency_cm-1": 377, "symmetry": "B2", "area_percent_of_strongest": 2, "kinetic_energy_and_motion": "Mg 41%, Al 37%"}, {"frequency_cm-1": 380, "symmetry": "A2", "area_percent_of_strongest": 1, "kinetic_energy_and_motion": "Al 50%, Mg 32%"}, {"frequency_cm-1": 394, "symmetry": "B2", "area_percent_of_strongest": 2, "kinetic_energy_and_motion": "Al 47%, Mg 28%"}, {"frequency_cm-1": 401, "symmetry": "A1", "area_percent_of_strongest": 57, "kinetic_energy_and_motion": "Al 54%, O 22%"}, {"frequency_cm-1": 424, "symmetry": "A2", "area_percent_of_strongest": 5, "kinetic_energy_and_motion": "O 35%, Al 33%, Mg 26%"}, {"frequency_cm-1": 434, "symmetry": "B1", "area_percent_of_strongest": 3, "kinetic_energy_and_motion": "Mg 42%, O 27%, Al 27%"}, {"frequency_cm-1": 448, "symmetry": "A1", "area_percent_of_strongest": 53, "kinetic_energy_and_motion": "O 65%, Mg 27%"}, {"frequency_cm-1": 466, "symmetry": "B2", "area_percent_of_strongest": 1, "kinetic_energy_and_motion": "O 58%, Al 23%, Mg 15%"}, {"frequency_cm-1": 468, "symmetry": "A2", "area_percent_of_strongest": 10, "kinetic_energy_and_motion": "Mg 34%, O 31%, Al 29%"}, {"frequency_cm-1": 473, "symmetry": "B1", "area_percent_of_strongest": 2, "kinetic_energy_and_motion": "O 61%, Mg 22%, Al 16%"}, {"frequency_cm-1": 481, "symmetry": "B2", "area_percent_of_strongest": 2, "kinetic_energy_and_motion": "O 41%, Mg 29%, Al 27%"}, {"frequency_cm-1": 485, "symmetry": "A2", "area_percent_of_strongest": "<1", "kinetic_energy_and_motion": "Al 44%, Mg 35%"}, {"frequency_cm-1": 502, "symmetry": "B1", "area_percent_of_strongest": 10, "kinetic_energy_and_motion": "O 61%, Mg 33%"}, {"frequency_cm-1": 507, "symmetry": "A1", "area_percent_of_strongest": 42, "kinetic_energy_and_motion": "O 68%, Mg 27%"}, {"frequency_cm-1": 508, "symmetry": "A2", "area_percent_of_strongest": "<1", "kinetic_energy_and_motion": "O 79%"}, {"frequency_cm-1": 545, "symmetry": "B1", "area_percent_of_strongest": 5, "kinetic_energy_and_motion": "Al 58%, O 18%"}, {"frequency_cm-1": 546, "symmetry": "B2", "area_percent_of_strongest": 8, "kinetic_energy_and_motion": "O 55%, Mg 25%, Al 18%"}, {"frequency_cm-1": 575, "symmetry": "B1", "area_percent_of_strongest": 9, "kinetic_energy_and_motion": "O 65%, Al 30%; stretches Al–O"}, {"frequency_cm-1": 577, "symmetry": "A2", "area_percent_of_strongest": 74, "kinetic_energy_and_motion": "O 65%, Al 30%; stretches Al–O"}, {"frequency_cm-1": 582, "symmetry": "A1", "area_percent_of_strongest": 33, "kinetic_energy_and_motion": "N 48%, O 25%"}, {"frequency_cm-1": 591, "symmetry": "B2", "area_percent_of_strongest": 11, "kinetic_energy_and_motion": "O 55%, Al 41%; stretches Al–O"}, {"frequency_cm-1": 607, "symmetry": "A2", "area_percent_of_strongest": 17, "kinetic_energy_and_motion": "N 72%"}, {"frequency_cm-1": 616, "symmetry": "B1", "area_percent_of_strongest": 4, "kinetic_energy_and_motion": "N 64%, Al 19%"}, {"frequency_cm-1": 650, "symmetry": "B2", "area_percent_of_strongest": 9, "kinetic_energy_and_motion": "N 84%"}, {"frequency_cm-1": 655, "symmetry": "A1", "area_percent_of_strongest": 50, "kinetic_energy_and_motion": "O 36%, N 31%, Al 28%"}, {"frequency_cm-1": 690, "symmetry": "A1", "area_percent_of_strongest": 80, "kinetic_energy_and_motion": "N 67%, Al 25%; stretches Al–N"}, {"frequency_cm-1": 706, "symmetry": "B1", "area_percent_of_strongest": 26, "kinetic_energy_and_motion": "N 69%, Al 30%; stretches Al–N"}, {"frequency_cm-1": 714, "symmetry": "A2", "area_percent_of_strongest": 8, "kinetic_energy_and_motion": "N 81%, Al 18%; stretches Al–N"}, {"frequency_cm-1": 724, "symmetry": "A1", "area_percent_of_strongest": 26, "kinetic_energy_and_motion": "N 76%, Al 18%; stretches Al–N"}, {"frequency_cm-1": 724, "symmetry": "B2", "area_percent_of_strongest": 11, "kinetic_energy_and_motion": "N 72%, Al 21%; stretches Al–N"}, {"frequency_cm-1": 748, "symmetry": "B1", "area_percent_of_strongest": 2, "kinetic_energy_and_motion": "N 95%; stretches Al–N"}, {"frequency_cm-1": 748, "symmetry": "A2", "area_percent_of_strongest": 1, "kinetic_energy_and_motion": "N 82%, Al 16%; stretches Al–N"}, {"frequency_cm-1": 770, "symmetry": "B2", "area_percent_of_strongest": 7, "kinetic_energy_and_motion": "N 81%; stretches Al–N"}], "optical_modes_by_where_symmetry_allows_them": {"Raman": "12A2", "Raman and infrared": "11A1 + 11B1 + 11B2"}, "mean_electronic_permittivity": 3.49}, "structure": {"cell": {"a": 5.525, "b": 6.355, "c": 5.062}, "sites": [["Mg", "4a", 0.0829, 0.1343, 0], ["Al", "4a", 0.0867, 0.6143, 0.0067], ["O", "4a", 0.067, 0.1382, 0.6016], ["N", "4a", 0.0975, 0.6105, 0.6374]], "relaxed_in": "r²SCAN", "starting_structure": "a calculated one from the Open Quantum Materials Database"}, "ground_state": {"method": "r²SCAN", "program": "dft", "energy_above_hull_meV_per_atom": 85, "magnetic_order": "none"}, "notes_on_the_results": {"notes": ["The line at 690 cm⁻¹ is 80% as strong as the strongest, so a small error could make them change places.", "In the vibration at 367 cm⁻¹, with the largest move of an atom taken as 0.1 Å, the first-order changes of length include +0.02 to +0.05 Å for Al–N (1.87 to 1.88 Å long), −0.09 to −0.01 Å for Mg–O (1.99 to 2.02 Å long, and changing most at 2.00) and +0.04 Å for Mg–N (2.03 Å long).", "Polar modes are given at their transverse frequencies, with only the Raman area that is scattered within about 15 cm⁻¹ of those. Their longitudinal and oblique waves scatter at other frequencies, up to 879 cm⁻¹, and are left out of the lines, the total and the shares.", "A separate calculation of its harmonic spectrum, by frozen waves, found no imaginary mode at its own wavevectors."]}, "run_times": {"this_property": ["r²SCAN DFPT Γ-point phonons, permittivity and Born charges with their ground state (16 atoms, 48 k-points, further k-points of its own for the field's response): 43 s on 16 vCPUs (AMD EPYC).", "r²SCAN DFPT Raman tensors and χ⁽²⁾ with their ground state (16 atoms, 3×3×3 k-mesh, 100-point k-mesh for the density and further k-points of its own for the field's response): 81 s on 16 vCPUs (AMD EPYC).", "Together these used 33 vCPU-minutes."]}}